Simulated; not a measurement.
{"formula": "Y4PtPSe2", "space_group": "P2/m", "property": "Bader charges", "method": {"name": "r²SCAN, with Bader's analysis of the density", "program": "our DFT code", "known_error": "In our tests on over 100 crystals, our DFT code's and VASP's mean charges of an element differed by 0.01 e in the median, and by about 0.3 e at most, in perchlorates, where our DFT code's match a calculation with all the electrons."}, "notes": ["A Bader charge is not an oxidation state: in a salt it's usually smaller, and in an alloy it also counts how the atoms share the space.", "Our own script averages the atoms' charges, and gives any maximum of the density on a bond between two like atoms of a non-metal or metalloid to those atoms.", "Electrons between the atoms, as in an electride, count as an atom's unless the density has a maximum there.", "The values leave out spin–orbit coupling."], "structure": {"cell": {"a": 7.07, "b": 4.029, "c": 7.147, "beta": 109.09}, "sites": [["Y", "2m", 0.2581, 0, 0.7673], ["Y", "2n", 0.2425, 0.5, 0.2309], ["Pt", "1a", 0, 0, 0], ["P", "1e", 0.5, 0.5, 0], ["Se", "1f", 0, 0.5, 0.5], ["Se", "1g", 0.5, 0, 0.5]], "relaxed_in": "r²SCAN", "starting_structure": "a calculated one from the Alexandria database"}, "values": {"mean_charges_e": {"Y": 1.8, "Pt": -2.19, "P": -2.01, "Se": -1.5}, "mean_basin_volumes_Å3": {"Y": 15.5, "Pt": 34.2, "P": 31.1, "Se": 32.5}}, "ground_state": {"method": "r²SCAN", "program": "our DFT code", "energy_above_hull_meV_per_atom": 69, "magnetic_order": "none"}, "run_times": {"this_property": ["Our DFT code, r²SCAN single point with Bader charges (8 atoms, 432 k-points): 11 s on 16 vCPUs (AMD EPYC)."]}}